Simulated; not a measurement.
{"formula": "MgZnTe2", "space_group": "R3m", "property": "surface energy and band edges", "of": {"face": "(0 1 -1 8)", "terminations": ["MgZnTe2, with MgZnTe2 at 2.22 Å beneath it as cut", "MgZnTe2, with MgZnTe2 at 2.22 Å beneath it as cut"]}, "method": {"name": "r²SCAN+rVV10 on a slab, with HSE06 for the band edges that are marked so", "program": "dft", "known_error": "In our tests on ten faces, ionisation energies were on average 0.4 eV off in HSE06 and 0.8 in r²SCAN, and up to 1.1 and 1.7 too low (MgO), and seven faces' affinities 0.3 and 0.4 eV off on average, and up to 0.9 and 1.2; the surface energy is untested."}, "notes": ["The cut breaks 3.6 Mg–Te (2.74 to 2.79 Å) and 3.6 Zn–Te (2.64 to 2.68 Å) bonds per nm², for the two new faces together.", "The slab's two sides end in the same planes, but their atoms may lie differently, so its energy and stress are their means, and any pair of numbers has one for each.", "The slab is bare and stoichiometric. A learned potential (PET-OMat) chose its cut and starting positions, from which r²SCAN+rVV10 relaxed it, with its middle held. A reconstruction may have been missed.", "The remaining notes are on the crystal's structure and ground state.", "The gap in r²SCAN+rVV10 is typically 20 to 30% too narrow, by our tests.", "With spin–orbit coupling a gap in r²SCAN+rVV10 is usually too narrow, so it needn't be nearer the real one than the gap without."], "caution": "The crystal's structure or ground state is in some doubt; see the notes after the results.", "structure": {"cell": {"a": 4.413, "c": 21.85}, "sites": [["Mg", "3a", 0, 0, 0], ["Zn", "3a", 0, 0, 0.4994], ["Te", "3a", 0, 0, 0.1277], ["Te", "3a", 0, 0, 0.6202]], "relaxed_in": "r²SCAN+rVV10", "starting_structure": "a calculated one from the Alexandria database", "slab": {"atoms": 40, "thickness_A": 22.2, "surface_cell": {"a": 4.41, "b": 12.53, "gamma": 90.0}}}, "values": {"mean_surface_energy_J_per_m2": 0.43, "ionisation_energy_eV": [5.73, 5.7], "electron_affinity_eV": [3.84, 3.82], "ionisation_energy_hse06_eV": [5.98, 5.95], "electron_affinity_hse06_eV": [3.64, 3.62], "mean_tensile_surface_stress_averaged_over_directions_N_per_m": 0.3, "outer_atoms_move_out_from_slab_middle_A": [{"Te": {"least": 0.07, "greatest": 0.29}, "Zn": -0.64, "Mg": -0.39}, {"Te": {"least": 0.06, "greatest": 0.31}, "Zn": -0.66, "Mg": -0.5}]}, "ground_state": {"method": "r²SCAN+rVV10", "program": "dft", "energy_above_hull_meV_per_atom": 24, "magnetic_order": "none"}, "notes_on_the_results": {"notes": ["The values leave out spin–orbit coupling, which takes the crystal's gap from 1.88 to 1.62 eV, and can move both band edges.", "The remaining notes are on the crystal's structure and ground state.", "Another structure of this formula, one from Alexandria in space group I-42d, lies 9 meV per atom below the crystal."]}, "run_times": {"this_property": ["The learned potential PET-OMat, first guess at the structure, which DFT may not use (4 atoms): 10 s on 4 vCPUs (AMD EPYC).", "The learned potential PET-OMat, screening and relaxations of candidate slabs, 4 runs (at most 128 atoms): from 28 s (1 face) to 3.9 min (12 faces) on 16 vCPUs, summing to 6.8 min.", "r²SCAN+rVV10 relaxation in a fixed cell, 6 runs (cell with vacuum): from 31 s (28 atoms, 8 k-points, 5 steps) to 55 s (40 atoms, 4 k-points, 9 steps) on 16 vCPUs (AMD EPYC), summing to 4.1 min.", "r²SCAN+rVV10 single point, 13 runs (cell with vacuum): from 19 s (28 atoms, 9 k-points) to 2.1 min (28 atoms, 78 k-points) on 16 vCPUs (AMD EPYC), summing to 10 min.", "r²SCAN+rVV10 single point, 7 runs: from 8 s (4 atoms, 99 k-points) to 81 s (4 atoms, 1,794 k-points) on 4 vCPUs (AMD EPYC), summing to 2.9 min.", "r²SCAN+rVV10 single point with band energies, 3 runs (cell with vacuum): from 66 s (40 atoms, 9 k-points, bands at 20 k-points) to 2.2 min (56 atoms, 9 k-points, bands at 20 k-points) on 16 vCPUs (AMD EPYC), summing to 4.7 min.", "r²SCAN+rVV10 single point with band energies, 2 runs (4 atoms, bands at 1 k-point): 5 s (64 k-points) and 6 s (108 k-points) on 4 vCPUs (AMD EPYC).", "HSE06 single point, 4 runs: from 7 s (4 atoms, 108 k-points) to 1.8 min (40 atoms, 4 k-points, cell with vacuum) on 16 vCPUs (AMD EPYC), summing to 3.4 min.", "Together these used 8.1 vCPU-hours.", "These runs were for 5 cuts of its faces together."]}}